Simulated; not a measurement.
{"formula": "Y3Pd2AgIn3", "space_group": "P-62m", "property": "plasma frequency and Fermi velocity", "method": {"name": "r²SCAN", "program": "The DFT code and BoltzTraP2 26.3.1", "known_error": "In our tests on 28 metals, its plasma frequencies missed the measured ones by 13% in the median and were mostly too high, most of all in the magnets Fe and FeSn, at 1.7 and 2.6 times the measured."}, "notes": ["BoltzTraP2 interpolated the bands from 247 irreducible k-points. The sums over the Fermi surface are at 300 K, without spin–orbit coupling. The plasma frequency is Drude's, unscreened. All electrons are taken to have one mean free path λ, which isn't calculated. Correlations that make electrons heavier are left out."], "structure": {"cell": {"a": 7.822, "c": 3.765}, "sites": [["Y", "3f", 0.4078, 0, 0], ["Pd", "2d", "1/3", "2/3", 0.5], ["Ag", "1a", 0, 0, 0], ["In", "3g", 0.7312, 0, 0.5]], "relaxed_in": "r²SCAN", "starting_structure": "a calculated one from the Open Quantum Materials Database"}, "values": {"plasma_frequency_eV": 3.62, "rms_fermi_velocity_1e5_m_per_s": 4.62, "resistivity_times_mean_free_path_1e-16_ohm_m2": 19.9, "lowest_plasma_frequency_eV": 2.81, "highest_plasma_frequency_eV": 4.86, "resistivity_times_mean_free_path_along_best_axis_1e-16_ohm_m2": 12.0, "resistivity_times_mean_free_path_along_worst_axis_1e-16_ohm_m2": 29.7}, "ground_state": {"method": "r²SCAN", "program": "dft", "energy_above_hull_meV_per_atom": 0, "magnetic_order": "none"}, "notes_on_the_results": {"notes": ["The plasma frequency is 2.81 eV in the ab plane and 4.86 along c, with a root mean square of 3.62. On their own k-mesh, these sums have 0.52 states per eV and atom at the Fermi level.", "The resistivity times λ is 29.7 × 10⁻¹⁶ Ω m² in the ab plane and 12.0 along c, with a harmonic mean of 19.9."]}, "run_times": {"this_property": ["r²SCAN single point with band energies (9 atoms, 275 k-points, bands at 49 k-points): 21 s on 4 vCPUs (AMD EPYC).", "r²SCAN single point with band energies, 4 runs (9 atoms, 275 k-points): from 12 s (bands at 120 k-points) to 22 s (bands at 320 k-points) on 16 vCPUs (AMD EPYC), summing to 70 s.", "BoltzTraP2, band interpolation and Boltzmann transport, 3 runs (9 atoms, 6 bands): from 6 s (49 irreducible k-points) to 8 s (247 irreducible k-points) on 4 vCPUs (Intel Xeon), summing to 20 s.", "Together these used 21 vCPU-minutes."]}}